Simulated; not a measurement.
{"formula": "Sc3AgAl", "space_group": "Cmcm", "property": "magnetic ground state among collinear orders", "method": {"name": "r²SCAN", "program": "dft", "known_error": "On metals with no moment on V to Ni or in an f shell in our tests, it told rightly whether a magnet has a net moment or is an antiferromagnet in 4 of 7, gave moments to 7 of 18 that have no magnetic order, and made weak magnets' moments several times too large. Its competing phases and elements may have used any of our builds. Put on one zero, their energies agreed within 0.13 meV per atom in nine of ten, but about one magnetic run in fifty ended in another state."}, "notes": ["The moments are spins alone, and a site's is that within a sphere whose radius is about 0.4 of its atom's shortest bond.", "A label such as Sc1 counts that element's sites, in the structure's order.", "The polarisation is averaged over about 0.1 eV.", "r²SCAN can give a metal moments that are too large, or that the real one lacks, and can choose the wrong order."], "caution": "Some of these results are doubtful; see the notes after them.", "values": {"magnetic_order": "ferromagnetic", "kind_of_order_is_decided_in_this_method": false, "net_moment_μB_per_formula_unit": 1.53, "magnetisation_T": 0.17, "site_moments_μB": {"Sc1": 0.43, "Sc2": 0.05, "Sc3": 0.38}, "spin_polarisation_at_fermi_level_percent": 27, "list_of_orders": [{"order": "parallel spins", "energy_meV_per_magnetic_atom": 0}, {"order": "spins opposed in none of the Sc1–Sc1 pairs at 3.20 Å, none at 4.83 Å, none of the Sc3–Sc3 pairs at 4.83 Å and all of the Sc1–Sc3 pairs at 6.87 Å", "energy_meV_per_magnetic_atom": 11.7}, {"order": "spins opposed in half of the Sc3–Sc3 pairs at 4.83 Å (0.4 μB on only half of the Sc)", "energy_meV_per_magnetic_atom": 18.6}]}, "structure": {"cell": {"a": 4.826, "b": 18.032, "c": 4.826}, "sites": [["Sc", "4c", 0, 0.0583, 0.25], ["Sc", "4c", 0, 0.2494, 0.25], ["Sc", "4c", 0, 0.439, 0.25], ["Ag", "4c", 0, 0.6539, 0.25], ["Al", "4c", 0, 0.8464, 0.25]], "relaxed_in": "r²SCAN", "starting_structure": "a calculated one from the Alexandria database"}, "ground_state": {"method": "r²SCAN", "program": "dft", "energy_above_hull_meV_per_atom": 48}, "notes_on_the_results": {"notes": ["By their coarse meshes of k-points, the list's energies can be several meV off.", "The magnetic order is undecided, since the lowest states are too close to rank with confidence. One of them has opposed spins and no net moment, and the values are for another.", "This is the lowest state found from 27 collinear starts. The list's distances and energies, per magnetic atom, are from rougher runs with fewer k-points, on the structure relaxed from parallel spins. With the two compared states relaxed and with the full k-points, the best other state lies 3.9 meV per magnetic atom higher. The list leaves out further states, from +19.8 up. The atoms that count as magnetic here are 2/3 of the Sc.", "The best other state, which lay at +11.7 meV per magnetic atom in the rougher runs, has relaxed into a structure that differs from the ground state's by a strain of up to 3.0% and shifts of up to 0.04 Å. A start with parallel spins that is relaxed from there reaches no clearly lower form."]}}